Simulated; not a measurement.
{"formula": "AgCu2NbSe4", "space_group": "P-42m", "property": "point defect", "of": {"defect": "V on Nb's site"}, "method": {"name": "HSE06 supercell at one k-point, with the atoms held where r²SCAN+rVV10 left them after a search in PBEsol, and corrected for its size", "program": "VASP 6.6.1, with our DFT code for the band gap and the permittivities, and pydefect 0.10.1 for the correction", "known_error": "Twelve levels of V to Ni in five semiconductors, none an oxide or halide, lay 0.2 eV too near the valence band on average and up to 0.75."}, "notes": ["Charges from +2 to −2 were calculated, in a supercell of 48 atoms whose images lie 10.0 Å apart. There, at one mean-value k-point, away from Γ, VASP relaxed 22 defect structures with PBEsol, and then, with r²SCAN+rVV10, the best at each charge that the defect held. A relaxation stops, often at its first step in the second functional, once it is predicted to gain under 4 meV more in the first or 8 meV in the second, and that gain is counted. One that runs out of steps may have up to 50 meV left. The size correction (after Kumagai and Oba) uses a static permittivity of 6.4 to 7.2 by axis.", "Where V has a partly filled d or f shell, its levels are less sure, since its structures and spins come from semilocal functionals, and a hybrid too can misplace such a shell.", "An electron that might trap itself beside it wasn't sought. Only the nearest neighbours are listed, so longer bonds may be left out.", "The remaining notes are on the crystal's structure and ground state.", "r²SCAN+rVV10 puts Cu's and Ag's filled d levels too high, so such a compound's gap is typically 0.6 to 1.1 eV too narrow, and can close."], "values": {"host_band_gap_eV": 2.02, "stable_charges": [0, -1], "transition_levels": [{"charges": "0/-1", "above_valence_band_eV": 1.33, "below_conduction_band_eV": 0.69}]}, "structure": {"cell": {"a": 5.649, "c": 6.034}, "sites": [["Ag", "1a", 0, 0, 0], ["Cu", "2f", 0.5, 0, 0.5], ["Nb", "1c", 0, 0, 0.5], ["Se", "4n", 0.2566, 0.2566, 0.274]], "relaxed_in": "r²SCAN+rVV10", "starting_structure": "a calculated one, made by putting other elements into a structure from the Materials Project or the Crystallography Open Database and relaxing it with the learned potential PET-OMat"}, "ground_state": {"method": "r²SCAN+rVV10", "program": "our DFT code", "energy_above_hull_meV_per_atom": 0, "magnetic_order": "none"}, "notes_on_the_results": {"notes": ["VASP then ran HSE06 on three of the defect's structures and on the perfect cell, with the atoms held. Those are the states that were stable in r²SCAN or might become so, with any other spin that lay lowest in PBEsol but that neither of the two could hold, and the hybrid hasn't tested any other charge. The valence-band top is the perfect cell's highest level, moved by r²SCAN's step from its k-point to the true top, and the gap of 2.0 eV is HSE06's by our DFT code.", "As the Fermi level rises through the gap, the defect's charge goes from 0 to −1. (0/−1) lies 1.33 eV above the valence-band top and 0.69 eV below the conduction-band bottom. No positive state was found to be stable in the gap.", "Counting from the valence-band top, the study from r²SCAN+rVV10's energies, in the same gap, has (0/−1) at 1.68 eV.", "At a charge of 0, it has 4 Se at 2.37 Å and 4 Cu at 2.80 Å, where Nb had 4 Se at 2.46 Å and 4 Cu at 2.82 Å. At a charge of −1, with one unpaired electron and 84% of the atoms' spin on one V, it has 4 Se at 2.42 Å and 4 Cu at 2.81 Å, where Nb had 4 Se at 2.46 Å and 4 Cu at 2.82 Å."]}, "run_times": {"this_property": ["Our DFT code, r²SCAN single point, 2 runs (8 atoms): 7 s (48 k-points) and 19 s (192 k-points) on 4 vCPUs (AMD EPYC).", "Our DFT code, r²SCAN single point with band energies, 2 runs (8 atoms, 48 k-points): 14 s (bands at 20 k-points) and 38 s (bands at 41 k-points) on 4 vCPUs.", "Our DFT code, HSE06 single point with band energies (8 atoms, 5×5×5 k-mesh, bands at 7 k-points): 2.3 min on 16 vCPUs (Intel Xeon).", "Our DFT code, r²SCAN single point with band energies (8 atoms, 5×5×5 k-mesh, bands at 4 k-points): 8 s on 4 vCPUs (AMD EPYC).", "Our DFT code, r²SCAN DFPT Γ-point phonons, permittivity and Born charges with their ground state (8 atoms, 5×5×5 k-mesh, further k-points of its own for the field's response): 36 s on 16 vCPUs (Intel Xeon).", "pydefect, finite-size charge corrections, 23 runs: 2 to 3 s each on 4 vCPUs (AMD EPYC), summing to 50 s.", "Its runs, timed or not, include those on the perfect crystal, and the semilocal search for the defect's structures."]}}